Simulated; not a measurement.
{"formula": "Ba8Al10O5(BO3)12", "space_group": "P-1", "property": "effective masses", "method": {"name": "r²SCAN without spin–orbit coupling or phonons, as the bare bands' conductivity masses, averaged over each edge's carriers at 300 K", "program": "The DFT code and BoltzTraP2 26.3.1", "known_error": "We have no test on bands as narrow as its holes', whose masses depend strongly on the functional, and whose real carriers often hop as small polarons, while in our tests the electrons' masses of 12 semiconductors were 8% off HSE06's."}, "notes": ["A carrier's mass is the harmonic mean over directions.", "The distance to the next band is the least at one k-point, among the states within 0.1 eV of the edge.", "A density-of-states mass gives the effective density of states at 300 K, and can lie under the conductivity mass where a band isn't parabolic.", "Values are capped at 50 mₑ. A heavier mass is only rough, and the interpolation's noise can make it far too light.", "Coordinates of k are in the reciprocal axes of the conventional cell.", "The remaining notes are on the crystal's structure and ground state.", "The gap in r²SCAN is typically 20 to 30% too narrow, by our tests."], "structure": {"cell": {"a": 9.255, "b": 9.823, "c": 11.109, "alpha": 76.17, "beta": 73.37, "gamma": 78.04}, "sites": [["Ba", "2i", 0.2764, 0.448, 0.8558], ["Ba", "2i", 0.2891, 0.5565, 0.443], ["Ba", "2i", 0.2897, 0.072, 0.4465], ["Ba", "2i", 0.3041, 0.9251, 0.8476], ["Al", "2i", 0.0481, 0.1605, 0.0073], ["Al", "2i", 0.0797, 0.292, 0.7068], ["Al", "2i", 0.0839, 0.7888, 0.7035], ["Al", "2i", 0.3696, 0.863, 0.2045], ["Al", "2i", 0.3973, 0.3659, 0.1866], ["B", "2i", 0.0605, 0.9243, 0.3369], ["B", "2i", 0.0685, 0.426, 0.3344], ["B", "2i", 0.3195, 0.151, 0.0915], ["B", "2i", 0.3823, 0.6585, 0.0601], ["B", "2i", 0.401, 0.2154, 0.6562], ["B", "2i", 0.4035, 0.7153, 0.645], ["O", "1a", 0, 0, 0], ["O", "2i", 0.0344, 0.562, 0.3595], ["O", "2i", 0.0372, 0.0622, 0.3529], ["O", "2i", 0.053, 0.6355, 0.6663], ["O", "2i", 0.0594, 0.1353, 0.6659], ["O", "2i", 0.0593, 0.2857, 0.8665], ["O", "2i", 0.0746, 0.7686, 0.8643], ["O", "2i", 0.2041, 0.8472, 0.3304], ["O", "2i", 0.214, 0.3568, 0.3209], ["O", "2i", 0.2408, 0.1173, 0.0185], ["O", "2i", 0.2741, 0.3138, 0.6346], ["O", "2i", 0.2756, 0.8153, 0.6274], ["O", "2i", 0.3243, 0.2898, 0.0887], ["O", "2i", 0.3624, 0.7981, 0.0747], ["O", "2i", 0.3814, 0.554, 0.1672], ["O", "2i", 0.3953, 0.0429, 0.1674], ["O", "2i", 0.4039, 0.6351, 0.939], ["O", "2i", 0.4217, 0.5838, 0.6215], ["O", "2i", 0.4371, 0.0916, 0.6162], ["O", "2i", 0.4831, 0.2482, 0.7308], ["O", "2i", 0.4957, 0.2475, 0.3013]], "relaxed_in": "r²SCAN", "starting_structure": "a calculated one from the Materials Project"}, "values": {"electron_mass_mₑ": 0.56, "electron_masses_by_direction_mₑ": {"at 15° from [11−1]": 0.53, "at 12° from [1−10]": 0.56, "at 8° from [111]": 0.6}, "electron_density_of_states_mass_mₑ": 0.55, "effective_density_of_conduction_states_at_300_K_per_cm3": 1e+19, "conduction_bottom_at": "Γ", "distance_to_the_next_conduction_band_eV": 0.82, "hole_mass_mₑ": 21, "hole_masses_by_direction_mₑ": {"at 3° from c": 11, "at 2° from the normal to the bc plane": 26, "at 8° from the normal to the ac plane": "over 50"}, "hole_density_of_states_mass_mₑ": 13, "effective_density_of_valence_states_at_300_K_per_cm3": 1.2e+21, "valence_top_at": "zone-boundary point k = (0.5, 0.5, 0)", "distance_to_the_next_valence_band_eV": 0.0}, "ground_state": {"method": "r²SCAN", "program": "dft", "energy_above_hull_meV_per_atom": 0, "magnetic_order": "none"}, "notes_on_the_results": {"notes": ["Holes, whose edge lies at the zone-boundary point k = (0.5, 0.5, 0): 11.2 mₑ at 3° from c, 25.5 at 2° from the normal to the bc plane and 66 at 8° from the normal to the ac plane, with a harmonic mean of 20.9. Their density-of-states mass, with all bands and valleys, is 13.0 mₑ. At the edge's own wavevector, the next band lies 0.07 eV lower. Among the states within 0.1 eV of the edge, that vertical distance falls to zero."]}, "run_times": {"this_property": ["r²SCAN single point with band energies, 6 runs (71 atoms, 12 k-points): from 12 s (bands at 1 k-point) to 4.3 min (bands at 200 k-points) on 16 vCPUs (AMD EPYC), summing to 14 min.", "BoltzTraP2, band interpolation and Boltzmann transport (71 atoms, 11 bands, 406 irreducible k-points): 4 s on 4 vCPUs (AMD EPYC).", "Together these used 3.7 vCPU-hours."]}}